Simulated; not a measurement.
{"formula": "Tb2S3", "space_group": "Pnma", "property": "point defect", "of": {"defect": "N on S's site", "site": ["S", "4c", 0.1193, 0.25, 0.9444]}, "method": {"name": "r²SCAN supercell at one k-point, searched from several starting structures in PBEsol, corrected for its size, and set against HSE06's band edges", "program": "VASP 6.6.1, with our DFT code for the band edges and the permittivity, and pydefect 0.10.1 for the correction", "known_error": "Twenty-four acceptors' levels were 0.26 eV from measured ones on average, and mostly too deep; formation energies were 0.5 eV off for Schottky and Frenkel pairs, nearly all in halides, and a like calculation of neutral oxygen vacancies was 0.8 eV off."}, "notes": ["Charges from +1 to −1 were calculated, in a supercell of 60 atoms whose images lie 10.5 Å apart. There, at one mean-value k-point, away from Γ, VASP relaxed twelve defect structures with PBEsol, and then, with r²SCAN, the best at each charge that the defect held. A relaxation stops, often at its first step in the second functional, once it is predicted to gain under 4 meV more in the first or 8 meV in the second, and that gain is counted. One that runs out of steps may have up to 50 meV left. The size correction (after Kumagai and Oba) uses a static permittivity of 16.9 to 18.4 by axis. Of three sites it is on the one that is lowest at a charge of −1, by 0.15 and 0.37 eV in PBEsol. Its other charges were started only there, and on another site its levels may differ.", "Aligned by the mean electrostatic potential, HSE06's valence-band top lies 0.35 eV below r²SCAN's, and its conduction-band bottom 0.08 eV above r²SCAN's, whose gap is 0.90 eV with the supercell's settings. The 4f electrons of Tb are held in the core, so any band edge, level or trapping that they would bring is left out. Unless it is said below, a deep level stays put while those edges move, so its depth changes by that edge's shift.", "N₂ is taken as no richer than at 1000 K and 1 bar, and all else is at 0 K.", "Only the nearest neighbours are listed, so longer bonds may be left out.", "The remaining notes are on the crystal's structure and ground state.", "Tb is calculated as trivalent, with its 4f electrons held in the core, so their moment and levels are left out. Its PAW file is pslibrary's, regenerated with an added f projector that was set by agreement with VASP."], "values": {"host_band_gap_eV": 1.32, "stable_charges": [1, -1], "transition_levels": [{"charges": "+1/-1", "above_valence_band_eV": 0.85, "below_conduction_band_eV": 0.47}], "formation_energy_with_fermi_level_at_valence_band_top_eV": {"+1": 1.11, "-1": 2.81}, "formation_energy_with_fermi_level_in_mid_gap_eV": 1.77, "growth_for_these_energies": {"favours_the_defect": "most", "chemical_potentials_from_elements_at_0_K_eV": {"N": -1.03, "S": -1.99}, "in_equilibrium_with": ["N₂ gas at 1000 K and 1 bar", "solid Tb₄N₂S₃ (structure by analogy)"]}}, "structure": {"cell": {"a": 10.676, "b": 3.886, "c": 10.503}, "sites": [["Tb", "4c", 0.01, 0.25, 0.1866], ["Tb", "4c", 0.1919, 0.25, 0.504], ["S", "4c", 0.1193, 0.25, 0.9444], ["S", "4c", 0.2724, 0.25, 0.1961], ["S", "4c", 0.454, 0.25, 0.8731]], "relaxed_in": "r²SCAN", "starting_structure": "a calculated one from the Materials Project"}, "ground_state": {"method": "r²SCAN", "program": "our DFT code", "energy_above_hull_meV_per_atom": 0, "magnetic_order_without_4f_moments": "none"}, "notes_on_the_results": {"notes": ["The level (+1/−1) takes more than one electron at once (negative U), and there the charge 0 lies 0.45 eV higher by a hydrogen-like estimate.", "At a charge of −1, it has 3 Tb at 2.27 to 2.31 Å and 1 S at 3.23 Å, where S had 5 Tb at 2.75 to 2.87 Å and 1 S at 3.11 Å (of which 2 Tb are now 3.08 Å away), and lies 0.4 Å off the site. At a charge of +1, it has 1 S at 1.82 Å and 3 Tb at 2.37 Å, where S had 5 Tb at 2.75 to 2.87 Å and 1 S at 3.11 Å (of which 2 Tb are now 3.83 Å away), and lies 1.2 Å off the site.", "The remaining notes are on the crystal's structure and ground state.", "At its size, the gap in r²SCAN is typically 20 to 40% too narrow, by our tests, and can be under half the real one."]}, "run_times": {"this_property": ["Our DFT code, r²SCAN single point (20 atoms, 24 k-points): 10 s on 4 vCPUs (AMD EPYC).", "Our DFT code, HSE06 single point (20 atoms, 32 k-points): 84 s on 32 vCPUs (AMD EPYC).", "Our DFT code, r²SCAN single point with band energies (20 atoms, 48 k-points, bands at 4 k-points): 20 s on 4 vCPUs (AMD EPYC).", "Our DFT code, r²SCAN DFPT Γ-point phonons, permittivity and Born charges with their ground state (20 atoms, 72 k-points, 432-point k-mesh for the field's response in a reduced basis): 13 min on 16 vCPUs (AMD EPYC).", "pydefect, finite-size charge corrections, 11 runs: 2 to 3 s each on 4 vCPUs (AMD EPYC), summing to 31 s.", "Its runs, timed or not, include those on the perfect crystal, and any on an element, but not those behind its hull of competing phases."]}}